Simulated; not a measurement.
{"formula": "CaAlGeF", "space_group": "P4/nmm", "property": "band gap", "method": {"name": "HSE06, without phonons or spin–orbit coupling, but for the values that name the coupling", "program": "dft"}, "notes": ["HSE06's band edges were sought on its k-mesh, at points where the ground state's bands lie at or near their edges, and where its own levels pointed to a narrower gap. So a place that symmetry doesn't fix is usually taken from those bands, and is only rough.", "The change that spin–orbit coupling makes to the gap is from HSE06 made self-consistent with it.", "Coordinates of k are in the reciprocal axes of the conventional cell."], "structure": {"origin_choice": 2, "cell": {"a": 4.002, "c": 8.962}, "sites": [["Ca", "2c", 0.25, 0.25, 0.3614], ["Al", "2a", 0.75, 0.25, 0], ["Ge", "2c", 0.25, 0.25, 0.8209], ["F", "2b", 0.75, 0.25, 0.5]], "relaxed_in": "r²SCAN", "starting_structure": "a calculated one from the Alexandria database"}, "values": {"band_gap_eV": 0.28, "gap_type": "indirect", "valence_top_at": "near k = (0.17, 0, 0.11)", "conduction_bottom_at": "Γ", "least_direct_gap_eV": 0.31, "least_direct_gap_at": "Γ", "band_gap_with_spin_orbit_eV": 0.24, "gap_type_with_spin_orbit": "direct", "valence_top_with_spin_orbit_at": "Γ", "least_direct_gap_with_spin_orbit_eV": 0.24}, "ground_state": {"method": "r²SCAN", "program": "dft", "energy_above_hull_meV_per_atom": 42, "band_gap_eV": 0.2, "magnetic_order": "none"}, "notes_on_the_results": {"notes": ["At their nearest, the two edges' k-points lie 0.27 Å⁻¹ apart."], "on_the_method": {"known_error": "In our tests on 27 semiconductors to which it gave under 1 eV, HSE06 missed the measured gap by 0.2 eV on average."}}, "run_times": {"this_property": ["HSE06 single point with band energies, 6 runs (8 atoms, 147 k-points): from 24 s to 33 s (both of those: bands at 5 k-points) on 16 vCPUs (AMD EPYC), summing to 2.9 min.", "r²SCAN+SOC single point with band energies (8 atoms, 72 k-points, with a search for the band edges over many further k-points): 8 s on 16 vCPUs (AMD EPYC).", "HSE06+SOC single point with band energies, 4 runs (8 atoms, 147 k-points): from 2.7 min (bands at 6 k-points) to 3.5 min (bands at 5 k-points) on 16 vCPUs (AMD EPYC), summing to 12 min.", "Together these used 4.0 vCPU-hours."]}}